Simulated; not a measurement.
{"formula": "K2AcNpTe4", "space_group": "P2/m", "property": "effective masses", "method": {"name": "r²SCAN+rVV10 without spin–orbit coupling or phonons, as the bare bands' conductivity masses, averaged over each edge's carriers at 300 K", "program": "The DFT code and BoltzTraP2 26.3.1", "known_error": "We have no test on magnets or on f bands, whose masses depend strongly on the functional."}, "notes": ["A carrier's mass is the harmonic mean over directions.", "The distance to the next band is the least at one k-point, among the states within 0.1 eV of the edge.", "The moments are held in their order, which a real crystal may have lost at 300 K. Another order, even of nearly the same energy, can halve or double a heavy mass.", "In reality an actinide's 5f bands are much changed by spin–orbit coupling and by correlation, which are left out, so the figures for any edge that is made of them are only a rough guide.", "The remaining notes are on the crystal's structure and ground state.", "A partly filled 5f shell has several states in r²SCAN, and a calculation can end in one that is up to 0.1 eV per atom above the lowest, with another gap and another ranking of the magnetic orders.", "The ground state's moments on neptunium are the spins alone, without the orbital moments that spin–orbit coupling brings. The real moments on neptunium, and their order, may be quite different, or they may vanish.", "With moments on an open 5f shell, the gap in r²SCAN+rVV10 was typically one to two thirds of HSE06's in our tests, both without spin–orbit coupling, which may narrow them.", "With spin–orbit coupling a gap in r²SCAN+rVV10 is usually too narrow, so it needn't be nearer the real one than the gap without.", "r²SCAN+rVV10 can choose the wrong magnetic order, or give one to a crystal that really has none."], "values": {"electron_mass_mₑ": 0.76, "electron_masses_by_direction_mₑ": {"along b": 0.58, "at 5° from [101]": 0.6, "at 3° from [10−1]": 1.9}, "electron_density_of_states_mass_mₑ": 1.2, "effective_density_of_conduction_states_at_300_K_per_cm3": 3.2e+19, "distance_to_the_next_conduction_band_of_its_spin_eV": 0.04, "hole_mass_mₑ": 1.9, "hole_masses_by_direction_mₑ": {"at 3° from [101]": 1.2, "along b": 1.5, "along [10−1]": 21}, "hole_density_of_states_mass_mₑ": 1.9, "effective_density_of_valence_states_at_300_K_per_cm3": 6.6e+19, "distance_to_the_next_valence_band_of_its_spin_eV": 0.21}, "structure": {"cell": {"a": 8.164, "b": 4.697, "c": 8.538, "beta": 108.43}, "sites": [["K", "1a", 0, 0, 0], ["K", "1e", 0.5, 0.5, 0], ["Ac", "1f", 0, 0.5, 0.5], ["Np", "1g", 0.5, 0, 0.5], ["Te", "2m", 0.2527, 0, 0.7252], ["Te", "2n", 0.2704, 0.5, 0.2809]], "relaxed_in": "r²SCAN+rVV10", "starting_structure": "a calculated one from the Alexandria database"}, "ground_state": {"method": "r²SCAN+rVV10", "program": "dft", "energy_above_hull_meV_per_atom": 0, "magnetic_order": "antiferromagnetic"}, "notes_on_the_results": {"notes": ["The magnetic cell is twice as large as the crystal's primitive cell. That folds the bands, so the next band can be the same one, brought from another wavevector."]}, "run_times": {"this_property": ["r²SCAN+rVV10 single point with band energies, 6 runs (16 atoms, 72 k-points, spin-polarised): from 7.0 min (bands at 28 k-points) to 15 min (bands at 320 k-points) on 16 vCPUs (Intel Xeon), summing to 66 min.", "BoltzTraP2, band interpolation and Boltzmann transport (16 atoms, 18 bands, 593 irreducible k-points): 14 s on 4 vCPUs (Intel Xeon).", "Together these used 18 vCPU-hours."]}}